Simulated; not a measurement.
{"material": "amorphous SiO₂/largely crystalline HfO₂ with an oxide layer of 50% Tc and 50% Yb", "family": "dipole layers between amorphous silica and largely crystalline hafnia", "design": {"dopant": "Tc", "codopant": "Yb", "share": 50}, "added_cations_1e14_per_cm2": {"Tc": 3.63, "Yb": 3.63}, "method": "Learned potentials made this structure. NEP89 quenched the two films, and PET-MAD relaxed them, and then, with every mass set to 25 u, melted the middle of the stack at 5000 K, held it at 3200 K for 4.5 ps, cooled it to 1400 K in 9 ps and then to 100 K, and relaxed it. r²SCAN in VASP at 420 eV (PAW, Γ point, dipole correction) then relaxed it for up to 12 steps, towards 0.12 eV/Å. Atoms tagged 0 stayed where the potentials put them, and those tagged 2 moved as one body. A threshold shift is the vacuum step of a blank, which is the same stack with a layer of HfO₂, less this stack's. The learned potential is poor for open 4f shells, so it melted Lu in place of Yb, and only the DFT relaxation tells the two apart. There Yb is trivalent, with its 4f electrons held in the core, so their levels are left out of the gap. In trials with Tc alone, no chain of bonds joined the silica to the hafnia in 8 of 11 cells. The shift of such a cell is that of two separate faces with the oxide between them, and not of a bonded gate stack. Our DFT code has no PAW file of Eu, Gd or Yb with 4f in the core, so VASP calculated these cells. The undoped ones are our DFT code's.", "check_against_measurements": "This method missed its check: for six elements, differences between mean shifts were 0.32 V off, where 0.25 was allowed and predicting no change gives 0.44. That supports a large change's direction, and not its size. The other quantities are unchecked. No measured shift was compared for Tc. No measured shift was compared for Yb.", "limits": "There is no silicon channel, gate metal or fixed charge, and the layer was put at the interface by hand. The potentials have no explicit long-range electrostatics. PET-MAD's energies favour large dipoles more than r²SCAN's do, so it probably exaggerates differences between layers. The slab's free faces can set its gap. The melt's height is fixed by an assumed volume for each oxide, which the added thickness mostly repeats.", "note": "This is one small glass. Its step scatters from glass to glass by 0.6 to 1.2 V, depending on the layer, so only the mean of many is a prediction. A state's shares are of its weight inside VASP's PAW spheres, and another division would give other shares.", "zero_of_the_shifts": "The blank only adds HfO₂ to HfO₂, which should shift nothing, yet its vacuum step lies 0.26 ± 0.05 V from that of the stack with no layer, for an unknown cause. So the zero of these shifts is unsure by about that much, and those from the blank were mostly more negative than the measured ones.", "left_out_of_the_mean_because": "the gap was under 0.2 eV", "r2SCAN": {"vacuum_step_hafnia_less_silica_eV": -1.927, "slab_gap_eV": 0.008, "highest_filled_state_shares": {"O": 0.62, "Si": 0.0, "Hf": 0.02, "Yb": 0.01, "Tc": 0.33}, "lowest_empty_state_shares": {"O": 0.59, "Si": 0.0, "Hf": 0.03, "Yb": 0.01, "Tc": 0.37}, "threshold_shift_V": 0.066, "largest_force_left_eV_per_angstrom": 0.245, "dopants": {"Tc": {"effective_coordination_number": 4.07, "oxygen_bond_angstrom": 1.752, "share_of_its_oxygens_on_Si": 0.11, "share_of_its_oxygens_on_Hf": 0.56}, "Yb": {"effective_coordination_number": 5.24, "oxygen_bond_angstrom": 2.195, "share_of_its_oxygens_on_Si": 0.48, "share_of_its_oxygens_on_Hf": 0.43}}, "Si_O_Si_bridges": 40, "oxygens_on_one_Si": 15, "O_O_bonds": 0}, "structure_from_the_learned_potentials": {"cell_angstrom": [10.5, 10.5, 31.0], "elements": "O O O O Si O Si O O O O O Si O O Si Si Si O Si Si O O O Si O Si O O Si O O O Si O O O O O Si Si O O Si O O O O O Si Si O O O O O O Si Si O Si O O O Si Si O O Si O O Si O Hf Hf O O O O O O O O O O O O Hf O O Hf Hf O O O Hf Hf O O Hf O Hf Hf O Hf Hf Hf Hf O O Hf O Hf O O O O O O O O O O Hf O O O O Hf Hf Hf Hf O O O O Hf O Hf O O Hf O O O O O O O Yb O Yb Tc O Yb O O O O O Tc O O Tc O O O O O Yb O Tc", "tags": "0100111100100001010001101111000100100000111011001000101111110001101011012121122222111221122212221112111211211122221211112111212221121222222121111111111111111111111111111111", "positions_angstrom": [[7.958, 3.794, 7.853], [6.416, 8.719, 10.343], [5.118, 6.359, 5.553], [9.864, 5.05, 6.302], [2.874, 9.726, 9.738], [0.864, 2.915, 10.052], [4.363, 3.735, 10.615], [4.703, 7.06, 13.74], [9.252, 0.925, 8.004], [0.346, 1.408, 5.872], [4.123, 2.475, 11.566], [6.62, 9.999, 7.867], [1.799, 3.466, 8.816], [5.679, 4.941, 7.642], [5.818, 0.955, 5.694], [3.94, 1.852, 15.996], [1.825, 1.175, 6.549], [4.171, 8.464, 14.631], [1.164, 7.209, 6.76], [4.845, 2.131, 6.245], [5.746, 4.946, 6.009], [5.921, 3.753, 9.898], [1.037, 6.516, 16.488], [1.703, 10.051, 6.555], [1.036, 1.398, 10.713], [3.639, 7.996, 16.068], [6.296, 6.949, 10.64], [5.366, 0.15, 11.852], [5.318, 7.782, 7.883], [0.31, 5.913, 7.334], [3.46, 8.271, 6.208], [1.377, 1.334, 12.248], [8.858, 8.914, 9.034], [5.643, 9.071, 8.816], [2.844, 8.937, 11.1], [2.117, 8.838, 8.633], [7.311, 4.863, 5.544], [4.976, 3.59, 5.493], [1.847, 2.175, 7.837], [2.095, 8.552, 7.035], [8.964, 7.37, 9.453], [10.174, 4.01, 17.641], [7.757, 0.35, 10.431], [9.296, 1.217, 6.375], [3.126, 8.968, 13.563], [3.287, 3.808, 9.352], [4.357, 10.012, 9.134], [9.771, 6.56, 8.359], [7.542, 6.596, 9.662], [6.4, 3.652, 8.326], [5.002, 7.804, 6.283], [8.697, 2.614, 5.799], [8.312, 6.928, 17.83], [8.28, 0.032, 5.826], [10.288, 0.412, 10.288], [7.232, 7.333, 14.407], [4.08, 4.99, 11.606], [9.015, 0.044, 9.39], [7.102, 8.97, 14.398], [9.784, 6.064, 19.85], [6.719, 10.214, 6.23], [3.318, 1.574, 5.971], [5.481, 2.404, 7.755], [6.672, 6.39, 12.111], [6.188, 6.355, 13.675], [8.514, 4.124, 6.357], [2.318, 0.71, 9.942], [6.064, 8.851, 5.605], [6.768, 10.096, 11.494], [4.756, 6.924, 10.339], [1.253, 4.799, 8.066], [5.301, 4.511, 15.869], [6.44, 2.492, 23.684], [2.977, 9.367, 21.505], [7.905, 2.49, 25.076], [1.372, 0.525, 18.28], [1.042, 9.381, 20.472], [1.187, 5.993, 23.687], [1.188, 9.497, 23.683], [1.19, 2.496, 23.693], [9.163, 9.506, 23.486], [3.951, 7.746, 25.442], [1.669, 5.413, 18.74], [3.599, 2.117, 19.59], [3.924, 5.248, 16.23], [6.757, 4.238, 25.506], [3.914, 9.507, 23.487], [8.031, 9.082, 17.654], [1.178, 2.755, 20.436], [3.95, 4.244, 25.453], [5.327, 7.741, 23.977], [7.91, 5.989, 25.075], [10.326, 1.725, 16.636], [1.512, 7.745, 25.495], [9.166, 2.493, 23.494], [5.321, 0.743, 23.976], [6.358, 9.525, 21.105], [3.618, 1.23, 14.59], [5.265, 7.821, 21.862], [0.071, 0.746, 23.978], [10.352, 0.805, 21.921], [2.846, 6.574, 17.22], [4.994, 0.806, 18.907], [6.763, 7.74, 25.502], [9.518, 9.52, 21.359], [6.599, 2.529, 21.302], [7.91, 9.494, 25.072], [4.41, 6.005, 21.139], [2.505, 0.707, 21.922], [5.356, 4.096, 21.794], [2.66, 5.993, 25.072], [6.437, 9.492, 23.687], [2.658, 2.494, 25.081], [9.197, 4.244, 25.449], [6.86, 6.049, 20.06], [1.506, 0.743, 25.505], [2.738, 2.623, 16.738], [8.095, 3.878, 21.32], [2.802, 7.305, 21.206], [1.386, 6.231, 12.436], [9.197, 0.742, 25.451], [6.627, 9.739, 19.126], [2.918, 4.647, 21.27], [8.615, 6.131, 21.398], [6.754, 0.743, 25.501], [2.033, 8.285, 18.387], [3.948, 0.746, 25.449], [1.509, 4.247, 25.507], [0.075, 7.746, 23.974], [9.828, 2.634, 21.227], [10.241, 5.89, 17.842], [0.074, 4.242, 23.981], [10.461, 4.456, 21.936], [9.164, 5.995, 23.49], [9.202, 7.747, 25.443], [3.917, 5.99, 23.49], [2.659, 9.497, 25.071], [3.915, 2.498, 23.495], [5.322, 4.239, 23.981], [9.266, 2.294, 19.301], [6.438, 5.988, 23.69], [2.959, 2.533, 21.384], [6.054, 7.885, 17.511], [5.425, 0.849, 21.868], [4.539, 0.731, 17.063], [7.964, 3.202, 16.619], [7.947, 9.403, 15.689], [5.205, 2.935, 15.888], [9.43, 9.484, 19.302], [1.235, 5.91, 20.91], [9.324, 5.386, 13.032], [1.578, 3.098, 18.297], [0.782, 9.479, 18.587], [6.299, 2.205, 19.437], [3.358, 7.118, 11.973], [7.499, 9.47, 12.846], [8.044, 0.694, 17.536], [7.897, 8.137, 21.317], [4.304, 9.761, 20.138], [10.081, 7.898, 13.687], [8.951, 2.178, 17.503], [10.306, 7.563, 21.904], [4.57, 6.22, 19.017], [6.391, 6.414, 18.338], [6.057, 4.982, 14.499], [10.257, 8.965, 17.235], [5.547, 9.332, 14.695], [7.875, 0.413, 21.344], [9.716, 7.318, 10.92], [3.388, 0.657, 12.641], [6.304, 5.05, 17.165], [10.233, 6.698, 12.547]]}, "structure_after_r2SCAN": {"cell_angstrom": [10.5, 10.5, 31.0], "elements": "O O O O Si O Si O O O O O Si O O Si Si Si O Si Si O O O Si O Si O O Si O O O Si O O O O O Si Si O O Si O O O O O Si Si O O O O O O Si Si O Si O O O Si Si O O Si O O Si O Hf Hf O O O O O O O O O O O O Hf O O Hf Hf O O O Hf Hf O O Hf O Hf Hf O Hf Hf Hf Hf O O Hf O Hf O O O O O O O O O O Hf O O O O Hf Hf Hf Hf O O O O Hf O Hf O O Hf O O O O O O O Yb O Yb Tc O Yb O O O O O Tc O O Tc O O O O O Yb O Tc", "tags": "0100111100100001010001101111000100100000111011001000101111110001101011012121122222111221122212221112111211211122221211112111212221121222222121111111111111111111111111111111", "positions_angstrom": [[7.958, 3.794, 7.853], [6.445, 8.726, 10.311], [5.118, 6.359, 5.553], [9.864, 5.05, 6.302], [2.876, 9.717, 9.74], [0.86, 2.908, 10.043], [4.388, 3.739, 10.586], [5.056, 7.128, 13.697], [9.252, 0.925, 8.004], [0.346, 1.408, 5.872], [4.154, 2.452, 11.506], [6.62, 9.999, 7.867], [1.799, 3.466, 8.816], [5.679, 4.941, 7.642], [5.818, 0.955, 5.694], [4.362, 1.924, 15.79], [1.825, 1.175, 6.549], [4.566, 8.557, 14.564], [1.164, 7.209, 6.76], [4.845, 2.131, 6.245], [5.746, 4.946, 6.009], [5.932, 3.754, 9.896], [1.573, 6.631, 16.176], [1.703, 10.051, 6.555], [1.026, 1.402, 10.722], [4.122, 8.121, 16.028], [6.353, 6.971, 10.581], [5.402, 0.114, 11.821], [5.318, 7.782, 7.883], [0.31, 5.913, 7.334], [3.46, 8.271, 6.208], [1.422, 1.361, 12.247], [8.858, 8.914, 9.034], [5.643, 9.071, 8.816], [2.834, 8.922, 11.105], [2.117, 8.838, 8.633], [7.311, 4.863, 5.544], [4.976, 3.59, 5.493], [1.847, 2.175, 7.837], [2.095, 8.552, 7.035], [8.951, 7.37, 9.421], [10.597, 4.208, 17.23], [7.715, 0.422, 10.298], [9.296, 1.217, 6.375], [3.447, 8.97, 13.527], [3.287, 3.829, 9.356], [4.357, 10.012, 9.134], [9.771, 6.56, 8.359], [7.518, 6.617, 9.522], [6.4, 3.652, 8.326], [5.002, 7.804, 6.283], [8.697, 2.614, 5.799], [8.889, 7.105, 17.45], [8.28, 0.032, 5.826], [10.263, 0.423, 10.323], [7.605, 7.469, 14.236], [4.151, 4.968, 11.637], [9.026, 0.052, 9.37], [7.453, 9.108, 14.227], [10.406, 6.315, 19.505], [6.719, 10.214, 6.23], [3.318, 1.574, 5.971], [5.481, 2.404, 7.755], [6.9, 6.436, 11.996], [6.547, 6.451, 13.581], [8.514, 4.124, 6.357], [2.289, 0.691, 9.933], [6.064, 8.851, 5.605], [6.819, 10.146, 11.407], [4.8, 6.902, 10.371], [1.253, 4.799, 8.066], [5.813, 4.54, 15.712], [7.146, 2.746, 23.321], [3.56, 9.649, 21.175], [8.611, 2.743, 24.713], [2.021, 0.647, 17.871], [1.68, 9.721, 20.116], [1.893, 6.246, 23.324], [1.893, 9.75, 23.32], [1.896, 2.749, 23.33], [9.869, 9.759, 23.123], [4.657, 8.0, 25.079], [2.178, 5.488, 18.426], [4.324, 2.319, 19.328], [4.464, 5.331, 16.056], [7.463, 4.492, 25.143], [4.62, 9.76, 23.124], [8.597, 9.235, 17.371], [1.889, 2.998, 20.17], [4.655, 4.498, 25.09], [6.033, 7.994, 23.614], [8.616, 6.243, 24.712], [10.861, 1.923, 16.114], [2.218, 7.999, 25.132], [9.871, 2.747, 23.131], [6.027, 0.996, 23.613], [7.032, 9.734, 20.801], [3.922, 1.242, 14.442], [5.971, 8.029, 21.538], [0.777, 0.999, 23.615], [11.021, 1.044, 21.58], [3.342, 6.61, 17.023], [5.646, 0.997, 18.626], [7.468, 7.994, 25.139], [10.188, 9.763, 21.017], [7.251, 2.777, 20.927], [8.616, 9.748, 24.709], [5.07, 6.256, 20.854], [3.192, 0.985, 21.653], [6.038, 4.337, 21.451], [3.365, 6.246, 24.709], [7.143, 9.745, 23.324], [3.364, 2.747, 24.718], [9.903, 4.498, 25.086], [7.422, 6.263, 19.78], [2.212, 0.996, 25.142], [3.209, 2.768, 16.518], [8.795, 4.044, 20.878], [3.471, 7.568, 20.868], [1.49, 6.275, 12.281], [9.902, 0.996, 25.088], [7.258, 9.928, 18.819], [3.585, 4.911, 20.97], [9.258, 6.379, 21.047], [7.46, 0.996, 25.138], [2.466, 8.312, 18.138], [4.654, 0.999, 25.086], [2.215, 4.5, 25.144], [0.78, 7.999, 23.611], [10.523, 2.854, 20.868], [10.734, 6.069, 17.495], [0.779, 4.496, 23.618], [11.114, 4.707, 21.582], [9.87, 6.249, 23.127], [9.908, 8.0, 25.08], [4.623, 6.244, 23.127], [3.364, 9.751, 24.708], [4.62, 2.751, 23.132], [6.028, 4.492, 23.618], [10.208, 2.402, 18.878], [7.144, 6.242, 23.327], [3.662, 2.796, 21.075], [6.648, 8.057, 17.289], [6.151, 1.093, 21.529], [5.009, 0.832, 16.849], [8.442, 3.223, 16.211], [8.386, 9.591, 15.436], [5.646, 2.971, 15.62], [10.049, 9.518, 18.977], [1.887, 6.162, 20.566], [9.514, 5.478, 13.168], [1.975, 3.215, 18.021], [1.353, 9.637, 18.229], [7.011, 2.383, 19.077], [3.495, 7.173, 12.046], [7.721, 9.584, 12.663], [8.766, 0.821, 17.282], [8.573, 8.35, 21.014], [4.956, 9.989, 19.88], [10.316, 8.04, 13.552], [9.565, 2.352, 17.09], [11.011, 7.811, 21.544], [5.112, 6.42, 18.706], [6.907, 6.548, 18.027], [6.562, 5.062, 14.37], [10.832, 9.252, 16.851], [5.915, 9.445, 14.596], [8.568, 0.585, 20.955], [9.671, 7.267, 10.909], [3.431, 0.641, 12.562], [6.805, 5.056, 17.021], [10.354, 6.753, 12.503]]}, "run_times": ["melt and quench of 2 cells with the learned potential PET-MAD, 64 runs (172 atoms): 3,918 to 6,129 s each on 4 vCPUs (AMD EPYC).", "r²SCAN relaxation in VASP, 125 runs (172 atoms): 1,512 to 23,569 s each on 16 vCPUs (AMD EPYC, Intel Xeon).", "HSE06 single point in VASP, 4 runs (172 atoms): 1,584 to 2,868 s each on 16 vCPUs (AMD EPYC).", "r²SCAN relaxation in VASP, with no result as it passed its time limit, 2 runs: 24,004 s each on 16 vCPUs (AMD EPYC)."]}